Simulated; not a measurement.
{"material": "amorphous SiO₂/largely crystalline HfO₂ with an oxide layer of 75% Ba and 25% Tb", "family": "dipole layers between amorphous silica and largely crystalline hafnia", "design": {"dopant": "Tb", "codopant": "Ba", "share": 75}, "added_cations_1e14_per_cm2": {"Ba": 5.44, "Tb": 1.81}, "method": "Learned potentials made this structure. NEP89 quenched the two films, and PET-MAD relaxed them, and then, with every mass set to 25 u, melted the middle of the stack at 5000 K, held it at 3200 K for 4.5 ps, cooled it to 1400 K in 9 ps and then to 100 K, and relaxed it. r²SCAN in our DFT code at 500 eV (PAW, Γ point, dipole correction) then relaxed it for up to 12 steps, towards 0.12 eV/Å. Atoms tagged 0 stayed where the potentials put them, and those tagged 2 moved as one body. The undoped stacks' and crystalline oxides' values were calculated beforehand in our DFT code, with the same PAW files. A threshold shift is the vacuum step of a blank, which is the same stack with a layer of HfO₂, less this stack's. The learned potential is poor for open 4f shells, so it melted Y in place of Tb, and only the DFT relaxation tells the two apart. There Tb is trivalent, with its 4f electrons held in the core, so their levels are left out of the gap.", "check_against_measurements": "This method missed its check: for six elements, differences between mean shifts were 0.32 V off, where 0.25 was allowed and predicting no change gives 0.44. That supports a large change's direction, and not its size. The other quantities are unchecked. No measured shift was compared for Ba. No measured shift was compared for Tb.", "limits": "There is no silicon channel, gate metal or fixed charge, and the layer was put at the interface by hand. The potentials have no explicit long-range electrostatics. PET-MAD's energies favour large dipoles more than r²SCAN's do, so it probably exaggerates differences between layers. The slab's free faces can set its gap. The melt's height is fixed by an assumed volume for each oxide, which the added thickness mostly repeats.", "note": "This is one small glass. Its step scatters from glass to glass by 0.6 to 1.2 V, depending on the layer, so only the mean of many is a prediction. A state's shares are as our DFT code divides it among the atoms, and another division would give other shares.", "caution": "Some of these results are doubtful; see the notes after them.", "zero_of_the_shifts": "The blank only adds HfO₂ to HfO₂, which should shift nothing, yet its vacuum step lies 0.26 ± 0.05 V from that of the stack with no layer, for an unknown cause. So the zero of these shifts is unsure by about that much, and those from the blank were mostly more negative than the measured ones.", "threshold_shift_of_all_cells_V": {"mean": -1.059, "standard_error": 0.084, "cells": 127, "mean_from_the_stack_with_no_layer": -0.798}, "r2SCAN": {"vacuum_step_hafnia_less_silica_eV": -0.341, "slab_gap_eV": 3.86, "highest_filled_state_shares": {"O": 0.95, "Si": 0.0, "Hf": 0.03, "Ba": 0.01, "Tb": 0.0}, "lowest_empty_state_shares": {"O": 0.53, "Si": 0.05, "Hf": 0.02, "Ba": 0.35, "Tb": 0.05}, "threshold_shift_V": -1.025, "largest_force_left_eV_per_angstrom": 0.875, "dopants": {"Ba": {"effective_coordination_number": 4.99, "oxygen_bond_angstrom": 2.664, "share_of_its_oxygens_on_Si": 0.54, "share_of_its_oxygens_on_Hf": 0.54}, "Tb": {"effective_coordination_number": 5.29, "oxygen_bond_angstrom": 2.255, "share_of_its_oxygens_on_Si": 0.0, "share_of_its_oxygens_on_Hf": 0.78}}, "Si_O_Si_bridges": 43, "oxygens_on_one_Si": 10, "O_O_bonds": 0}, "structure_from_the_learned_potentials": {"cell_angstrom": [10.5, 10.5, 30.0], "elements": "O O O O O Si Si O Si Si Si Si O O O O O O Si O O O Si O Si Si O Si Si O O O O O O Si O O O O Si O O O O Si Si Si O O O Si Si Si O O O O O O O Si O O O Si O O Si Si O O Hf O O O Hf Hf O O O O Hf O O Hf O O Hf O Hf O O O Hf O O O O O Hf Hf O O O O O O O Hf O O O O O O O Hf Hf Hf Hf O O O O O Hf O O Hf Hf O O Hf Hf O O Hf Hf O Hf Hf O O O O Ba Ba Ba O Ba O O Ba Tb Tb O O O O Ba", "tags": "00011101110100101100001110110011101000110001010010101100001001111000111112211211212111211122221112222112222221121112112221112222221211211211122111111111111111111", "positions_angstrom": [[0.65, 7.372, 8.862], [7.923, 1.244, 9.091], [8.606, 9.774, 6.078], [3.427, 9.432, 10.221], [9.964, 1.14, 15.86], [7.401, 7.37, 10.141], [7.054, 9.508, 6.52], [6.023, 8.256, 10.403], [8.117, 2.843, 9.447], [7.236, 9.066, 15.814], [3.577, 5.791, 7.453], [4.873, 8.801, 13.775], [9.646, 9.429, 8.385], [1.666, 3.479, 5.526], [8.816, 8.185, 10.335], [0.365, 2.667, 7.624], [7.992, 4.136, 12.638], [3.005, 5.793, 11.544], [6.63, 6.561, 7.256], [2.725, 1.775, 7.147], [2.504, 6.864, 6.854], [7.392, 6.573, 8.7], [0.088, 3.683, 11.323], [0.339, 2.882, 12.676], [5.536, 3.713, 11.188], [6.426, 0.661, 8.828], [5.603, 0.379, 10.177], [8.63, 5.608, 12.323], [10.016, 9.482, 6.817], [9.395, 3.806, 5.753], [9.431, 2.962, 10.378], [7.598, 6.257, 11.267], [4.956, 9.715, 12.384], [0.58, 0.2, 6.634], [2.038, 0.599, 11.794], [1.262, 1.297, 7.637], [8.175, 3.65, 8.066], [7.003, 2.709, 5.827], [6.746, 3.395, 10.177], [5.469, 5.169, 11.899], [0.353, 3.848, 6.477], [1.536, 0.612, 9.066], [5.041, 6.431, 7.544], [4.071, 3.582, 10.48], [3.737, 4.37, 6.707], [4.206, 5.774, 12.723], [5.783, 1.675, 6.136], [3.136, 2.977, 6.142], [6.704, 3.726, 14.896], [4.432, 2.27, 5.409], [3.735, 9.407, 14.702], [7.929, 3.869, 6.479], [2.846, 4.693, 10.314], [1.995, 10.284, 10.429], [6.676, 9.743, 8.093], [6.801, 7.912, 6.351], [5.627, 1.62, 7.77], [6.175, 0.134, 5.694], [6.723, 7.911, 16.831], [0.434, 5.36, 7.094], [0.163, 8.031, 6.401], [10.212, 8.507, 9.566], [0.693, 9.239, 10.642], [8.994, 6.497, 13.574], [4.548, 7.289, 13.212], [0.928, 6.899, 7.307], [2.892, 5.455, 8.884], [7.207, 5.324, 6.369], [4.98, 9.49, 10.773], [7.068, 3.112, 13.452], [1.452, 3.901, 10.441], [3.676, 4.926, 13.952], [9.475, 10.19, 17.134], [1.454, 0.162, 22.578], [10.198, 8.267, 24.588], [6.753, 6.493, 20.828], [6.644, 7.869, 18.968], [3.201, 1.578, 23.062], [2.994, 9.402, 20.051], [8.65, 1.137, 18.691], [6.702, 0.208, 24.533], [1.119, 1.136, 18.843], [10.199, 6.827, 23.065], [6.377, 8.914, 14.428], [8.583, 6.511, 18.825], [8.546, 5.309, 20.487], [4.949, 7.941, 22.775], [4.92, 1.323, 19.032], [10.098, 2.642, 19.367], [5.179, 9.163, 18.71], [4.95, 9.414, 24.163], [8.461, 5.413, 22.579], [3.2, 0.209, 24.535], [8.447, 7.939, 22.777], [7.824, 2.181, 16.014], [5.909, 3.876, 20.216], [9.114, 3.477, 16.651], [6.696, 8.267, 24.591], [4.95, 2.693, 22.771], [6.702, 5.458, 24.534], [4.95, 4.164, 24.162], [1.548, 5.312, 20.293], [6.734, 9.223, 20.626], [10.203, 5.458, 24.538], [3.2, 5.459, 24.536], [3.201, 8.269, 24.589], [8.461, 0.161, 22.579], [1.452, 5.411, 22.579], [10.202, 0.207, 24.536], [10.17, 7.801, 19.19], [2.919, 2.719, 16.494], [8.45, 2.69, 22.776], [3.135, 6.529, 20.993], [10.117, 1.364, 20.966], [3.241, 4.302, 19.74], [1.45, 7.94, 22.778], [8.458, 9.069, 18.715], [1.472, 0.055, 20.516], [3.199, 6.829, 23.064], [6.698, 6.828, 23.065], [1.45, 9.414, 24.164], [5.187, 6.394, 18.636], [10.361, 4.143, 20.715], [7.833, 1.763, 13.905], [4.955, 0.166, 22.578], [10.202, 3.017, 24.586], [8.451, 9.413, 24.164], [6.698, 3.018, 24.588], [1.453, 2.69, 22.774], [1.453, 4.163, 24.163], [8.419, 10.361, 20.452], [3.202, 3.018, 24.588], [8.87, 8.837, 15.669], [4.822, 5.495, 20.39], [6.699, 1.58, 23.063], [10.146, 6.627, 20.934], [1.018, 3.732, 18.447], [8.454, 4.163, 24.163], [4.843, 10.324, 20.34], [6.878, 1.254, 20.889], [6.664, 2.428, 19.214], [10.202, 1.577, 23.062], [4.951, 5.414, 22.577], [3.086, 1.336, 20.928], [6.402, 2.77, 17.266], [0.69, 5.325, 15.57], [3.508, 1.423, 13.648], [9.966, 0.576, 13.046], [3.094, 8.268, 17.684], [0.454, 8.992, 17.688], [8.684, 5.954, 16.076], [10.287, 9.312, 20.535], [5.753, 2.714, 12.498], [4.7, 4.578, 16.337], [2.975, 2.387, 18.704], [0.784, 3.372, 16.255], [1.28, 6.64, 18.852], [8.331, 3.672, 19.349], [7.34, 0.115, 16.393], [10.069, 5.233, 11.586], [1.129, 6.527, 13.619]]}, "structure_after_r2SCAN": {"cell_angstrom": [10.5, 10.5, 30.0], "elements": "O O O O O Si Si O Si Si Si Si O O O O O O Si O O O Si O Si Si O Si Si O O O O O O Si O O O O Si O O O O Si Si Si O O O Si Si Si O O O O O O O Si O O O Si O O Si Si O O Hf O O O Hf Hf O O O O Hf O O Hf O O Hf O Hf O O O Hf O O O O O Hf Hf O O O O O O O Hf O O O O O O O Hf Hf Hf Hf O O O O O Hf O O Hf Hf O O Hf Hf O O Hf Hf O Hf Hf O O O O Ba Ba Ba O Ba O O Ba Tb Tb O O O O Ba", "tags": "00011101110100101100001110110011101000110001010010101100001001111000111112211211212111211122221112222112222221121112112221112222221211211211122111111111111111111", "positions_angstrom": [[0.65, 7.372, 8.862], [7.923, 1.244, 9.091], [8.606, 9.774, 6.078], [3.408, 9.427, 10.13], [9.659, 0.795, 15.548], [7.37, 7.38, 10.131], [7.054, 9.508, 6.52], [6.008, 8.279, 10.362], [8.067, 2.836, 9.435], [6.96, 8.649, 15.547], [3.577, 5.791, 7.453], [4.673, 8.633, 13.577], [9.646, 9.429, 8.385], [1.666, 3.479, 5.526], [8.812, 8.158, 10.332], [0.365, 2.667, 7.624], [7.926, 4.078, 12.497], [2.792, 5.544, 11.493], [6.63, 6.561, 7.256], [2.725, 1.775, 7.147], [2.504, 6.864, 6.854], [7.392, 6.573, 8.7], [0.044, 3.636, 11.231], [0.293, 2.887, 12.608], [5.425, 3.643, 11.09], [6.426, 0.661, 8.828], [5.594, 0.388, 10.168], [8.578, 5.548, 12.209], [10.016, 9.482, 6.817], [9.395, 3.806, 5.753], [9.372, 2.872, 10.364], [7.504, 6.244, 11.234], [4.855, 9.706, 12.325], [0.58, 0.2, 6.634], [2.053, 0.571, 11.799], [1.262, 1.297, 7.637], [8.175, 3.65, 8.066], [7.003, 2.709, 5.827], [6.67, 3.358, 10.107], [5.321, 5.13, 11.725], [0.353, 3.848, 6.477], [1.536, 0.612, 9.066], [5.041, 6.431, 7.544], [3.991, 3.454, 10.335], [3.737, 4.37, 6.707], [4.053, 5.689, 12.574], [5.783, 1.675, 6.136], [3.136, 2.977, 6.142], [6.768, 3.628, 14.793], [4.432, 2.27, 5.409], [3.596, 9.211, 14.59], [7.929, 3.869, 6.479], [2.751, 4.538, 10.212], [2.0, 10.283, 10.426], [6.676, 9.743, 8.093], [6.801, 7.912, 6.351], [5.627, 1.62, 7.77], [6.175, 0.134, 5.694], [6.311, 7.52, 16.524], [0.434, 5.36, 7.094], [0.163, 8.031, 6.401], [10.204, 8.498, 9.567], [0.681, 9.246, 10.631], [8.973, 6.399, 13.464], [4.188, 7.268, 12.833], [0.928, 6.899, 7.307], [2.892, 5.455, 8.884], [7.207, 5.324, 6.369], [4.942, 9.494, 10.725], [7.016, 3.047, 13.313], [1.35, 3.757, 10.251], [3.648, 4.914, 13.888], [9.122, 9.87, 16.881], [0.838, -0.198, 22.167], [9.582, 7.908, 24.177], [6.101, 5.991, 20.412], [6.087, 7.492, 18.62], [2.585, 1.219, 22.651], [2.386, 9.061, 19.657], [8.091, 0.807, 18.227], [6.086, -0.151, 24.122], [0.552, 0.919, 18.43], [9.583, 6.467, 22.654], [6.196, 8.458, 14.12], [8.016, 6.165, 18.478], [7.951, 4.953, 20.105], [4.334, 7.582, 22.364], [4.348, 0.798, 18.576], [9.511, 2.374, 18.865], [4.628, 8.752, 18.346], [4.334, 9.055, 23.752], [7.845, 5.054, 22.168], [2.584, -0.15, 24.124], [7.831, 7.58, 22.366], [7.637, 1.793, 15.765], [4.754, 3.455, 18.835], [8.874, 3.015, 16.757], [6.08, 7.908, 24.18], [4.334, 2.333, 22.36], [6.086, 5.098, 24.123], [4.335, 3.805, 23.751], [0.894, 4.943, 19.938], [6.195, 8.823, 20.26], [9.587, 5.099, 24.127], [2.585, 5.1, 24.125], [2.585, 7.91, 24.178], [7.846, -0.198, 22.168], [0.837, 5.052, 22.168], [9.587, -0.152, 24.125], [9.617, 7.477, 18.892], [2.661, 2.49, 16.235], [7.835, 2.331, 22.365], [2.562, 6.258, 20.538], [9.479, 1.051, 20.513], [2.534, 3.813, 20.017], [0.834, 7.58, 22.367], [7.959, 8.745, 18.362], [0.867, -0.248, 20.065], [2.583, 6.47, 22.653], [6.082, 6.469, 22.654], [0.835, 9.055, 23.753], [4.512, 6.094, 18.29], [9.689, 3.81, 20.278], [7.741, 1.646, 13.647], [4.339, -0.194, 22.167], [9.586, 2.658, 24.175], [7.835, 9.054, 23.753], [6.083, 2.659, 24.176], [0.837, 2.33, 22.364], [0.837, 3.804, 23.752], [7.85, 10.053, 20.069], [2.587, 2.658, 24.177], [8.586, 8.379, 15.549], [4.136, 5.109, 20.017], [6.084, 1.221, 22.652], [9.566, 6.284, 20.567], [0.65, 3.512, 18.219], [7.838, 3.804, 23.752], [4.25, 9.91, 19.963], [6.231, 0.917, 20.45], [6.023, 1.95, 18.663], [9.586, 1.217, 22.651], [4.336, 5.055, 22.166], [2.516, 0.951, 20.536], [5.959, 2.147, 16.698], [0.455, 5.025, 15.369], [3.494, 1.283, 13.902], [9.964, 0.534, 12.856], [2.557, 7.826, 17.37], [0.069, 8.74, 17.546], [8.499, 5.614, 15.86], [9.704, 8.992, 20.24], [5.648, 2.701, 12.429], [4.589, 4.361, 16.232], [2.589, 2.189, 18.555], [0.558, 3.056, 16.029], [0.662, 6.274, 18.464], [7.54, 3.266, 19.172], [7.046, -0.262, 15.954], [9.993, 5.181, 11.417], [1.042, 6.335, 13.526]]}, "notes_on_the_results": {"known_limit": "Where our DFT code holds a lanthanide's 4f shell in the core, it uses pslibrary's PAW files with an added f projector. That projector was set by agreement with VASP, so a repeat in VASP isn't wholly independent. "}, "run_times": ["melt and quench of 2 cells with the learned potential PET-MAD, 64 runs (161 atoms): 2,252 to 5,806 s each on 4 vCPUs (AMD EPYC, Intel Xeon).", "r²SCAN relaxation in our DFT code, 127 runs (161 atoms): 147 to 1,047 s each on 16 vCPUs (AMD EPYC, Intel Xeon).", "HSE06 single point in our DFT code, 4 runs (161 atoms): 501 to 868 s each on 16 vCPUs (AMD EPYC, Intel Xeon)."]}